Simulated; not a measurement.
{"formula": "Lu2Ir2O7", "space_group": "Fd-3m", "property": "magnetic ground state among collinear orders", "method": {"name": "r²SCAN", "program": "The DFT code, and the DFT code for spin–orbit coupling, in r²SCAN's locally collinear form", "known_error": "On oxides and halides that come out as metals without a U in our tests, it told rightly whether a magnet has a net moment or is an antiferromagnet in 25 of 44, and gave moments to 32 of 38 that have no magnetic order. Its competing phases and elements may have used one too. Put on one zero, their energies agreed within 0.13 meV per atom in nine of ten, but about one magnetic run in fifty ended in another state."}, "notes": ["The moments are spins alone, and a site's is that within a sphere whose radius is about 0.4 of its atom's shortest bond. That holds only a third to three quarters of a 4d or 5d ion's spin.", "A label such as O2 counts that element's sites, in the structure's order.", "The values with spin–orbit coupling rest on a further run, with no atom moved and the spins started along c. All the others leave it out.", "Without a U, r²SCAN can turn an insulating oxide or halide with moments into a metal.", "The magnetic orders were compared without spin–orbit coupling, which is strong on Ir, and can change which is lowest.", "r²SCAN can give a metal moments that are too large, or that the real one lacks, and can choose the wrong order."], "caution": "Some of these results are doubtful; see the notes after them.", "structure": {"origin_choice": 2, "cell": {"a": 10.066}, "sites": [["Lu", "16c", 0, 0, 0], ["Ir", "16d", 0.5, 0.5, 0.5], ["O", "8a", 0.125, 0.125, 0.125], ["O", "48f", 0.4102, 0.125, 0.125]], "relaxed_in": "r²SCAN", "starting_structure": "a guess, made by putting other elements into another crystal's structure, and relaxing or resizing it with learned potentials"}, "values": {"magnetic_order": "ferromagnetic", "kind_of_order_is_decided_in_this_method": false, "net_moment_μB_per_formula_unit": 2.0, "magnetisation_T": 0.18, "site_moments_μB": {"Ir": 0.5, "O2": 0.09}, "spin_polarisation_at_fermi_level_percent": -93, "whole_band_gap_of_the_insulating_spin_eV": 2.6, "with_spin_orbit": {"sizes_of_spin_moments_μB": {"Ir": 0.37}, "net_spin_moment_μB_per_formula_unit": 1.46}, "without_it_on_the_same_k_points": {"sizes_of_spin_moments_μB": {"Ir": 0.5}, "net_spin_moment_μB_per_formula_unit": 2.0}, "list_of_orders": [{"order": "parallel spins", "energy_meV_per_magnetic_atom": 0}, {"order": "spins opposed in none of the Ir–Ir pairs at 3.56 Å and half at 6.16 Å (0.5 μB on only 3/4 of the Ir)", "energy_meV_per_magnetic_atom": 3.7}, {"order": "spins opposed in 1/3 of the Ir–Ir pairs at 3.56 Å and 2/3 at 6.16 Å", "energy_meV_per_magnetic_atom": 13.8}, {"order": "spins opposed in 2/3 of the Ir–Ir pairs at 3.56 Å and 1/3 at 6.16 Å (0.3 μB on Ir)", "energy_meV_per_magnetic_atom": 33}]}, "measured": ["Measured: ordered moment 0.45 μB (pyrochlore, for Ir, neutron powder diffraction)."], "ground_state": {"method": "r²SCAN", "program": "The DFT code, and the DFT code for spin–orbit coupling, in r²SCAN's locally collinear form", "energy_above_hull_meV_per_atom": 2}, "notes_on_the_results": {"notes": ["By their coarse meshes of k-points, the list's energies can be several meV off.", "The polarisation is averaged over about 0.1 eV, and is negative since it favours the minority spin.", "The magnetic order is undecided, since the lowest states are too close to rank with confidence. One of them has opposed spins and no net moment, and the values are for another.", "This is the lowest state found from six collinear starts. The list's distances and energies, per Ir, are from rougher runs with fewer k-points, on the structure relaxed from parallel spins. With the two compared states relaxed and with the full k-points, the best other state lies 1.3 meV per Ir higher. The list leaves out further states, from +41 up.", "The Ir ions lie on a symmetry axis and, by a rough count from the net moment, may have their d level partly filled, and no run started from a Jahn–Teller distortion that alternates from ion to ion. So r²SCAN could have missed a gap that needs such a distortion, or an order of the orbitals or charges.", "It is a half-metal, with its gap in the majority spin. The polarisation's average reaches an edge of that gap, so the polarisation isn't a half-metal's 100% in the other spin, and the crystal may only be near one.", "Spin–orbit coupling takes the ground state's density of states at the Fermi level from 0.24 to 0.29 per eV per atom.", "The run with the coupling was started afresh, and also from larger moments. The starts ended within 0.1 meV per atom of each other, and the first is given.", "With spin–orbit coupling, Ir's spin density can point many ways within each atom, and r²SCAN has no unique form for that. The run with it takes the locally collinear form, which follows the spin's direction at each point. The gap and Ir's spin can depend strongly on that choice, and on the code. The projected form, which is the DFT code's default and takes only the spin along one axis, tends to give narrower gaps, and the multicollinear form wider ones. None is known to be the most accurate.", "The integral of the spin density's size, whatever its direction, is 1.57 μB per formula unit with the coupling and 2.05 without it."]}}